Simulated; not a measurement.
{"molecule": "SnClBr", "what": "The cross section and rate for the ionisation of bromochlorotin by electrons, with its polarisability, in the gas", "formula": "BrClSn", "about": "Each species is calculated as one molecule in vacuum, in its lowest form found. Molecules are chosen to fill series, and some have never been made.", "series": ["The ions of MClBr, in the gas", "The ions of SnBrX, in the gas", "The ions of SnClX, in the gas", "The ions of SnClₙBr, in the gas", "The ions of SnCl₂₋ₙBrₙ, in the gas", "The ions of SnClBrₙ, in the gas"], "method": {"structure": "The lowest form found of the neutral, a singlet, from starts that the learned potential OrbMol-v2 proposed. It was relaxed in ωB97X-D3(BJ), in PySCF.", "cross_section": "The binary-encounter-Bethe (BEB) model of Kim and Rudd (Phys. Rev. A 50, 3954), a formula with no fitted constant, on the binding and kinetic energies of Hartree–Fock orbitals from PySCF 2.15.1. Those are in def2-TZVP. The level with the largest share (91%) of the orbital that ωB97X-D3(BJ)'s ion lacks is moved to ωB97M-V's vertical ionisation energy, as is any that lies above that, and the others keep Hartree–Fock's energies, which are often too deep. The rates depend strongly on those levels, so they're rougher than the peak. It's the total over all the ions that a collision gives, but leaves out excitation followed by autoionisation. Orbitals of like energies are listed together. Atoms beyond Ne have that basis uncontracted, and SBKJC core potentials, after Huo and Kim (Chem. Phys. Lett. 319, 576). Ionisation from those cores is left out.", "on_G₀W₀'s_levels": "The same sum, on ωB97X-D3(BJ)'s orbitals in that basis, with their binding energies from PySCF's G₀W₀ (density-fitted, by analytic continuation), and with no level moved. Each estimates a band of the photoelectron spectrum, without spin–orbit coupling, though beyond about 20 eV a real band often breaks up into satellites. Levels that DFT puts deeper than 40 eV only keep DFT's energies, and are marked so. A level's make-up is Löwdin's, in the free atoms' orbitals.", "dipole_and_polarisability": "ωB97M-V without its VV10 term, in PySCF, with all electrons in x2c-TZVPPall and diffuse functions. The polarisability is the electronic part alone, from the dipole in small static fields."}, "checks_against_measurements": ["On 13 measured peak cross sections of main-group molecules (etchants, CO2 and halides of Si, Ga, Ge and Sn), BEB on Hartree–Fock's levels is off by a mean of 1.54 Å² (20.6%), and it misses the limits that were set beforehand (20% in values, 50% in their differences, and 85% of those with the right sign). Its mean signed error is -9.8%, and its largest is 3.71 Å². Its differences between related molecules are 38% off, and 10 of the 11 that are clearly not zero have the right sign. On those 13, BEB on G₀W₀'s levels is off by 22.7%, and misses the limits too. On 7 more (alcohols, oxides of nitrogen and C2H2), which are too few to judge, the two are off by 12.5% and 20.6%, or 16.1% and 19.5% with a rough value for SiMe4.", "The rates, and the cross sections away from the peak, aren't checked.", "On 240 measured photoelectron bands up to 20 eV, of 50 small closed-shell molecules with no metal (matched in order), G₀W₀ is off by a mean of 0.24 eV (1.6%) and at most 1.0 eV, which passes the limit of 3% that was set beforehand. On 58 measured first bands of closed shells, many with heavy atoms, G₀W₀ is off by a mean of 0.15 eV (1.3%) and at most 0.5 eV, which passes the limit of 3% that was set beforehand. Radicals' aren't checked.", "On 16 measured polarisabilities (of hydrides, halides, three metallocenes and OsO4), ωB97M-V is off by a mean of 0.31 Å³ (3.6%), which passes the limit of 6% that was set beforehand, as do its trends. It had no case like this one, so this counts as unchecked."], "vertical_ionisation_energy_eV": {"ωB97M-V": 9.9, "PBE0-D3(BJ)": 9.78, "r²SCAN-D4": 9.74, "B2GP-PLYP-D3(BJ)": 9.9, "CCSD(T)": 9.96}, "Hartree–Fock_orbitals_[binding_eV,kinetic_eV,electrons]": [[9.9, 15.4, 2, "moved to the ionisation energy"], [11.3, 18.3, 4], [12.7, 20.2, 4], [13.2, 19.1, 2], [16.9, 12.9, 2], [27.7, 13.0, 2], [29.1, 13.8, 2]], "BEB_cross_section_Å²": {"10 eV": 0.0196, "12 eV": 0.592, "15 eV": 2.5, "20 eV": 5.5, "30 eV": 8.92, "50 eV": 11.1, "70 eV": 11.1, "100 eV": 10.3, "200 eV": 7.62, "500 eV": 4.23, "1000 eV": 2.5}, "its_peak": {"eV": 60, "Å²": 11.2}, "BEB_rate_coefficient_for_Maxwellian_electrons_m³_per_s": {"kT = 2 eV": {"value": 3.7e-16, "with_the_methods'_highest_and_lowest_ionisation_energies": [3.6e-16, 3.9e-16]}, "kT = 3 eV": {"value": 3.1e-15, "with_the_methods'_highest_and_lowest_ionisation_energies": [3e-15, 3.2e-15]}, "kT = 5 eV": {"value": 1.9e-14, "with_the_methods'_highest_and_lowest_ionisation_energies": [1.9e-14, 2e-14]}, "kT = 10 eV": {"value": 9.2e-14, "with_the_methods'_highest_and_lowest_ionisation_energies": [9.1e-14, 9.3e-14]}}, "on_G₀W₀'s_levels": {"G₀W₀_levels_[binding_eV,kinetic_eV,electrons,make-up]": [[9.9, 16.7, 2, "34% Br 4p, 26% Sn 5s"], [10.8, 19.0, 4, "78% Br 4p"], [11.9, 19.6, 4, "74% Cl 3p"], [12.5, 19.1, 2, "47% Cl 3p, 37% Br 4p"], [15.8, 12.3, 2, "52% Sn 5s, 23% Cl 3p"], [23.7, 13.5, 2, "79% Br 4s"], [24.6, 13.5, 2, "77% Cl 3s"]], "BEB_cross_section_Å²": {"10 eV": 0.0118, "12 eV": 0.773, "15 eV": 3.05, "20 eV": 6.29, "30 eV": 10.0, "50 eV": 12.2, "70 eV": 12.2, "100 eV": 11.2, "200 eV": 8.23, "500 eV": 4.53, "1000 eV": 2.68}, "its_peak": {"eV": 58, "Å²": 12.3}, "BEB_rate_coefficient_for_Maxwellian_electrons_m³_per_s": {"kT = 2 eV": 4.6e-16, "kT = 3 eV": 3.7e-15, "kT = 5 eV": 2.2e-14, "kT = 10 eV": 1e-13}, "agreement": "Its first level, at 9.94 eV, is within 1% of ωB97M-V's vertical ionisation energy without its spin–orbit shift. Its peak is 10% above that on Hartree–Fock's levels, and its rate at kT = 3 eV is 20% above theirs."}, "in_ωB97M-V": {"dipole_moment_D": 3.06, "mean_polarisability_Å³": 11.7}, "atoms_in_ωB97X-D3(BJ)_Å": "Sn 0.000 0.000 0.000; Cl -2.127 -0.937 0.345; Br 0.916 -1.758 -1.505", "run_times": ["ωB97X-D3(BJ) relaxations of a neutral species, with its vibrations, and its single points in four functionals and with spin–orbit coupling, and its ions at that structure, its Hartree–Fock orbitals and its dipole in small fields, in PySCF (3 atoms): 408 s on 4 vCPUs (AMD EPYC).", "ωB97X-D3(BJ) single points of a neutral and its cation, with the neutral's Hartree–Fock orbitals and G0W0 levels, in PySCF (3 atoms): 30 s on 4 vCPUs (Intel Xeon)."]}